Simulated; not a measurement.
{"formula": "Mg2(BO3)F", "space_group": "Pnma", "property": "large polarons", "method": {"name": "r²SCAN, by Fröhlich's model and Feynman's solution of it, from the band masses, the Born charges and the vibrations at Γ", "program": "dft", "known_error": "In our tests on six simple semiconductors and halides, the electrons' coupling lay within 20% of the value that follows from measurements in five (listed by Devreese, arXiv:cond-mat/0004497) and was half of it in CuCl (whose measured phonon we took from memory), and holes, edges of d or f bands and compounds of Pb, Bi or Po weren't tested."}, "notes": ["Masses are in electron masses, at the polar phonons' energy from each band edge, and α is the Fröhlich coupling. The model leaves out short-range forces, which can trap a carrier whatever its α.", "Here k is in the reciprocal vectors of the cell that is given.", "The remaining notes are on the crystal's structure and ground state.", "The gap in r²SCAN is typically 20 to 30% too narrow, by our tests."], "caution": "Some of these results are doubtful; see the notes after them.", "values": {"electron_frohlich_coupling": 2.36, "electron_polaron_binding_meV": 192, "electron_polaron_mass_m_e": 0.76, "hole_frohlich_coupling": 11.8, "hole_polaron_binding_meV": null, "hole_polaron_mass_m_e": null, "mean_longitudinal_polar_phonon_meV": 78}, "structure": {"cell": {"a": 9.328, "b": 3.091, "c": 9.41}, "sites": [["Mg", "4c", 0.1017, 0.25, 0.1813], ["Mg", "4c", 0.1345, 0.25, 0.57], ["B", "4c", 0.173, 0.25, 0.87], ["O", "4c", 0.0285, 0.25, 0.8571], ["O", "4c", 0.2387, 0.25, 0.0025], ["O", "4c", 0.2569, 0.25, 0.7483], ["F", "4c", 0.0081, 0.25, 0.39]], "relaxed_in": "r²SCAN", "starting_structure": "a measured one from the Crystallography Open Database"}, "ground_state": {"method": "r²SCAN", "program": "dft", "energy_above_hull_meV_per_atom": 4, "magnetic_order": "none"}, "notes_on_the_results": {"notes": ["ε∞ is 2.53 and ε₀ is 7.16, and 1/ε∞ − 1/ε₀, as a mean over directions, is 0.253. The longitudinal polar modes that screen most lie between 46 and 168 meV. One mean stands for them only roughly.", "Electrons, at Γ: the conductivity mass is 0.47, and α uses ⟨√m⟩² = 0.48. Summed over the polar modes, α is 2.36, and with a mean phonon of 79 meV the length √(ħ/2mω) is 10.1 Å. The polaron is bound by 192 meV, and its mass is 0.76.", "Holes, at a point near k = (0, 0.36, 0): the conductivity mass is 9.1, and α uses ⟨√m⟩² = 11. Summed over the polar modes, α is 11.77, and with a mean phonon of 78 meV the length √(ħ/2mω) is 2.1 Å. The polaron is bound by 1360 meV, and its mass is 5800. With the band's anisotropy, the coupling is taken to add to the polaron's mass as α = 14.29 would in a round band. By direction and band, the masses run from about 4.2 to 29 or more, so one mass stands for them only roughly. The polaron's binding and mass count as no value, since so strongly coupled a carrier may well trap itself and hop, which a large polaron's model doesn't describe."]}, "run_times": {"this_property": ["r²SCAN DFPT Γ-point phonons, permittivity and Born charges with their ground state (28 atoms, 32 k-points, 32-point k-mesh for the density and further k-points of its own for the field's response): 67 s on 16 vCPUs (AMD EPYC).", "r²SCAN single point with band energies, 2 runs (28 atoms, 32 k-points): 8 s (bands at 56 k-points) and 11 s (bands at 99 k-points) on 16 vCPUs (AMD EPYC).", "r²SCAN single point with band energies, 3 runs (28 atoms, 32 k-points): from 6 s (bands at 1 k-point) to 8 s (bands at 16 k-points) on 4 vCPUs (AMD EPYC), summing to 22 s.", "Together these used 24 vCPU-minutes."]}}